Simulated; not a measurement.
{"property": "hyperfine couplings of a paramagnetic defect, as ESR and ENDOR would see them", "host": "wurtzite GaN", "formula": "GaN", "defect": "Mn on a site of Ga next to S on a site of N", "symbol": "Mn_Ga–S_N", "charge": 0, "spin_S": "5/2", "method": "Every coupling is calculated by DFT, and not measured, in the plane-wave PAW program VASP 6.6.1 (a patched build), with the tensors as in Szász, Hornos, Marsman and Gali (Phys. Rev. B 88, 075202). Each is under its method's name: the screened hybrid HSE06; DD-PBE0, an unscreened hybrid with a share of 1/ε∞ = 0.184 of exact exchange (with ε∞ from r²SCAN in our DFT code); the meta-GGA r²SCAN; or the GGA PBEsol. With less exact exchange a trapped carrier tends to spread further. The cell has 156 sites, on r²SCAN's lattice from our DFT code, with the Γ point alone, a cutoff of 405 eV and the PAW files Ga_d_GW, Mn_pv, N and S_GW. The starting structure and the spin came from an earlier search over sites, shapes and spins, in r²SCAN and HSE06 in our DFT code. HSE06 relaxed it at that spin, aiming at forces under 0.05 eV/Å. Each method was then made self-consistent at that one structure and spin, from HSE06's orbitals. To show the one k-point's error, which is probably smaller in the hybrids, PBEsol was also run on a 2×2×2 Monkhorst–Pack mesh. The contact term includes VASP's perturbative term for the core's polarisation at Mn and N, which VASP finds with a GGA's potential in every method. It leaves out the frozen core's polarisation at Ga and S. No zero-field splitting is given, since this method can't give one for spins on heavier atoms or on separate anions. The calculation is scalar-relativistic, with no spin–orbit coupling, and so has no g shift and no orbital term. It has no vibrations either. Nuclear spins, moments and abundances are from EasySpin's table, after Stone (IAEA INDC(NDS)-0658 and 0650).", "lab_check": "For transition-metal guests' own nuclei, the method missed its check against 28 measured couplings: HSE06's median error in a coupling's size was 39%, with 8 within 30%. DD-PBE0's was 39%, r²SCAN's 51% and PBEsol's 48%. Even the 16 d³ and d⁵ ions of V to Fe, which have little orbital moment, were all too small in size in HSE06, by 30 to 57%. The 5 d⁷ and d⁸ ions of Co, Ni and Cu, whose orbital term is left out, were all too large, by 15 to 216%. For nuclei other than transition-metal guests' own, the method passed its check against 73 measured couplings of 45 centres: HSE06's median error in a coupling's size was 7%, with 65 within 30%. DD-PBE0's was 7%, r²SCAN's 10% and PBEsol's 19%. HSE06's median error in 16 measured quadrupole couplings' sizes was 8%, and 58 of 71 centres had the point group of their source's model. Signs weren't checked, and many of the measured values were read from abstracts or from others' tables. Another 8 measured centres have no finished calculation.", "known_error": "In tests in HSE06 on a few centres, the largest coupling of the atom with the most spin changed by up to 7% in a cell twice as large (5 centres, in SiC, AlN, Si₃N₄ and HfO₂), by up to 3% with a higher cutoff and finer grids (9 centres), and by under 1% when relaxed further (10). In the first two of those tests, weaker couplings changed by up to 11% and 6%. All of those were at the Γ point. For five more centres in smaller cells of InGaZnO₄, In₂O₃ and ZnO, three of them at a mean-value point, the higher cutoff and finer grids changed none by over 4%. In narrower gaps the spin reaches further, and the errors are larger: for Se⁺ in Si, in PBEsol, 512 sites on a mesh changed the nearest Si's coupling by about 20%, and a weaker one by over a factor of two. Each PAW file was tested on a few small radicals or free ions, against all-electron X2C in PySCF in the same functional, with the coupling's operator by our own code. Each isotope below has VASP's error in a for the worst test with s-like spin, and for the worst with pure p or d spin, whose a comes from polarisation alone, where there was such a test. Those errors are percentages of the all-electron HSE06 value, and a positive one lies on the side away from zero. With p or d spin, much of r²SCAN's and PBEsol's difference from HSE06 in a is this error in the core's treatment, so b and the atoms' spins compare the functionals more fairly. The field gradients weren't tested in that way. Quadrupole couplings of B, Zn, Ga, Ge and In may be somewhat off. Searching 61 defects again, with three times the random moves, found a lower state at 7 of their 183 stable charges (4%).", "definitions": "Couplings are for H = S·A·I, with the state's whole spin S, and include the sign of the isotope's magnetic moment. The isotropic part a is the contact term. The axial part b is half of the dipolar principal value of largest size, so an axial tensor has a + 2b along its axis and a − b across it. At g = 2, 28.0 MHz splits a line by 1 mT. Vzz is the electric field gradient's principal value of largest size, and η is |Vxx − Vyy|/|Vzz|. In the methods other than HSE06, b and Vzz are from the principal values whose axes lie nearest to HSE06's. An atom's spin is the net spin, in electrons, of all the space that is nearer to it than to any other atom, so a vacancy's is shared among its neighbours. The parts by angular momentum are those within its PAW sphere, which misses much of a diffuse orbital and can take in some of a neighbour's. Places are in Å from the defect's middle. They and the axes are in the Cartesian frame of the primitive cell below. A small v is a vacancy.", "notes": ["Spin lies in the d shell of Mn. Except in high-spin d⁵ and octahedral d³, the missing orbital term can change its couplings by up to a factor of three, or even their sign."], "structure_in_HSE06": {"in_words": "One Mn lies 0.38 Å from a 4-fold site of Ga, with 3 N at 2.02 to 2.03 Å and 1 S at 2.33 Å. One S lies on a 4-fold site of N, with 3 Ga at 2.23 to 2.25 Å and 1 Mn at 2.33 Å. Those two atoms are 2.33 Å apart.", "atoms_as_element_x_y_z_spin": ["Mn -0.95 0.55 0.39 4.51", "S 0.95 -0.55 -0.39 0.07", "N -2.38 -0.63 -0.43 0.07", "N -0.64 2.37 -0.43 0.07", "N -0.65 0.37 2.39 0.07", "Ga 2.77 0.50 0.36 0.01", "Ga 0.95 -2.65 0.36 0.01", "Ga 0.95 -0.55 -2.64 0.01"]}, "spin_on_all_atoms_by_element": {"HSE06": {"Ga": 0.12, "Mn": 4.51, "N": 0.29, "S": 0.07}, "DD-PBE0": {"Ga": 0.13, "Mn": 4.46, "N": 0.32, "S": 0.08}, "r²SCAN": {"Ga": 0.14, "Mn": 4.41, "N": 0.36, "S": 0.09}, "PBEsol": {"Ga": 0.19, "Mn": 4.26, "N": 0.45, "S": 0.1}, "PBEsol on the mesh": {"Ga": 0.2, "Mn": 4.26, "N": 0.45, "S": 0.1}}, "isotopes": {"⁵⁵Mn": {"I": "5/2", "γ/2π_MHz/T": 10.529, "Q_barn": 0.33, "natural_abundance_percent": 100.0, "tests_on_radicals": {"with pure d spin": {"all_electron_a_in_HSE06_MHz": -291, "VASP's_error_percent": {"HSE06": -9, "r²SCAN": 13, "PBEsol": 0}}}}, "³³S": {"I": "3/2", "γ/2π_MHz/T": 3.272, "Q_barn": -0.0678, "natural_abundance_percent": 0.76, "tests_on_radicals": {"with s-like spin": {"all_electron_a_in_HSE06_MHz": 230, "VASP's_error_percent": {"HSE06": 1, "r²SCAN": -3, "PBEsol": 3}}, "with pure p spin": {"all_electron_a_in_HSE06_MHz": 34.3, "VASP's_error_percent": {"HSE06": -1, "r²SCAN": -18, "PBEsol": 18}}, "VASP's_error_in_b_in_HSE06_percent": 0}}, "⁶⁹Ga": {"I": "3/2", "γ/2π_MHz/T": 10.248, "Q_barn": 0.171, "natural_abundance_percent": 60.108, "tests_on_radicals": {"with s-like spin": {"all_electron_a_in_HSE06_MHz": 1783, "VASP's_error_percent": {"HSE06": -1, "r²SCAN": -3, "PBEsol": 0}}, "with pure p spin": {"all_electron_a_in_HSE06_MHz": -310, "VASP's_error_percent": {"HSE06": 22, "r²SCAN": 31, "PBEsol": 5}}, "VASP's_error_in_b_in_HSE06_percent": -2}}, "¹⁴N": {"I": "1", "γ/2π_MHz/T": 3.078, "Q_barn": 0.02044, "natural_abundance_percent": 99.632, "tests_on_radicals": {"with s-like spin": {"all_electron_a_in_HSE06_MHz": 127, "VASP's_error_percent": {"HSE06": 2, "r²SCAN": 13, "PBEsol": 5}}, "with pure p spin": {"all_electron_a_in_HSE06_MHz": 26.2, "VASP's_error_percent": {"HSE06": 6, "r²SCAN": 67, "PBEsol": 22}}, "VASP's_error_in_b_in_HSE06_percent": 3}}}, "about_the_shells": "No symmetry was imposed on the runs. The approximate point group has those of the crystal's operations that keep the nearby atoms within 0.07 Å (0.2 Å in a flexible network, if its bonds match), and the main spins and their couplings within 15%, in HSE06 or on a mesh if one was run. Spins and tensors are averaged over it, since the supercell and its k-point often have less symmetry than the defect. Where they split like nuclei by more than that, the group found is too low. A shell is the nuclei of one element that lie about as far from the defect's middle and whose principal values match within about 5% of the largest, by symmetry or by chance. Its values are their mean, and its place, neighbours and axis are those of one of them. Only the defect's own atoms, those with the most spin and the most strongly coupled are given, and none that lies nearly as close to the defect's image in the next cell. The values are for one frozen structure, whose spin can be gathered on fewer atoms than ESR finds. A real centre that hops or tunnels between like distortions shows their average, and one on another of the host's sites may differ.", "approximate_point_group": "Cs", "shells": [{"nucleus": "⁵⁵Mn", "count": 1, "role": "the defect's own and the one with the most spin in HSE06", "place_Å": "-0.95 0.55 0.39", "neighbours": "3 N at 2.02 to 2.03 Å and 1 S at 2.33 Å", "spin_on_each_atom": {"HSE06": 4.511, "DD-PBE0": 4.463, "r²SCAN": 4.407, "PBEsol": 4.257, "PBEsol on the mesh": 4.258}, "spin_in_its_sphere_in_HSE06": {"s": 0.037, "p": 0.074, "d": 4.23}, "isotropic_a_MHz": {"HSE06": -69.7, "DD-PBE0": -63.9, "r²SCAN": -31.8, "PBEsol": -42.0, "PBEsol on the mesh": -43.4}, "core's_part_of_a_in_HSE06_MHz": -219, "axial_b_MHz": {"HSE06": -3.37, "DD-PBE0": -3.22, "r²SCAN": -3.45, "PBEsol": -2.59, "PBEsol on the mesh": -2.45}, "principal_values_in_HSE06_MHz": [-76.4, -66.6, -66.1], "axis_of_b_in_HSE06": "0.82 -0.47 -0.33", "quadrupole_coupling_eQVzz/h_MHz": {"HSE06": 71.0, "DD-PBE0": 70.0, "r²SCAN": 70.4, "PBEsol": 66.0, "PBEsol on the mesh": 65.4}, "η_in_HSE06": 0.03}, {"nucleus": "³³S", "count": 1, "role": "the defect's own", "place_Å": "0.95 -0.55 -0.39", "from_the_nearest_atom_with_the_most_spin_Å": 2.33, "neighbours": "3 Ga at 2.23 to 2.25 Å and 1 Mn at 2.33 Å", "spin_on_each_atom": {"HSE06": 0.071, "DD-PBE0": 0.077, "r²SCAN": 0.086, "PBEsol": 0.101, "PBEsol on the mesh": 0.101}, "spin_in_its_sphere_in_HSE06": {"s": 0.005, "p": 0.015, "d": 0.01}, "isotropic_a_MHz": {"HSE06": 5.98, "DD-PBE0": 6.15, "r²SCAN": 7.05, "PBEsol": 6.83, "PBEsol on the mesh": 6.45}, "axial_b_MHz": {"HSE06": 0.69, "DD-PBE0": 0.74, "r²SCAN": 0.81, "PBEsol": 0.91, "PBEsol on the mesh": 0.94}, "principal_values_in_HSE06_MHz": [7.35, 5.35, 5.24], "axis_of_b_in_HSE06": "0.82 -0.47 -0.32", "quadrupole_coupling_eQVzz/h_MHz": {"HSE06": 7.87, "DD-PBE0": 7.65, "r²SCAN": 7.31, "PBEsol": 6.7, "PBEsol on the mesh": 6.79}, "η_in_HSE06": 0.05}, {"nucleus": "⁶⁹Ga", "count": 2, "place_Å": "0.96 3.14 0.26", "from_the_nearest_atom_with_the_most_spin_Å": 3.22, "neighbours": "4 N at 1.90 to 1.96 Å", "spin_on_each_atom": {"HSE06": 0.01, "DD-PBE0": 0.011, "r²SCAN": 0.012, "PBEsol": 0.015, "PBEsol on the mesh": 0.015}, "spin_in_its_sphere_in_HSE06": {"s": 0.003, "p": 0.004, "d": 0.003}, "isotropic_a_MHz": {"HSE06": 11.7, "DD-PBE0": 12.7, "r²SCAN": 14.6, "PBEsol": 16.7, "PBEsol on the mesh": 17.2}, "axial_b_MHz": {"HSE06": 0.7, "DD-PBE0": 0.71, "r²SCAN": 0.71, "PBEsol": 0.76, "PBEsol on the mesh": 0.75}, "principal_values_in_HSE06_MHz": [13.1, 11.4, 10.7], "axis_of_b_in_HSE06": "0.79 0.58 0.21", "quadrupole_coupling_eQVzz/h_MHz": {"HSE06": -12.1, "DD-PBE0": -11.9, "r²SCAN": -11.5, "PBEsol": -11.0, "PBEsol on the mesh": -11.0}, "η_in_HSE06": 0.56}, {"nucleus": "⁶⁹Ga", "count": 2, "place_Å": "-0.64 2.23 -2.34", "from_the_nearest_atom_with_the_most_spin_Å": 3.22, "neighbours": "4 N at 1.91 to 1.96 Å", "spin_on_each_atom": {"HSE06": 0.008, "DD-PBE0": 0.009, "r²SCAN": 0.009, "PBEsol": 0.012, "PBEsol on the mesh": 0.012}, "spin_in_its_sphere_in_HSE06": {"s": 0.003, "p": 0.003, "d": 0.002}, "isotropic_a_MHz": {"HSE06": 10.4, "DD-PBE0": 11.2, "r²SCAN": 12.7, "PBEsol": 14.2, "PBEsol on the mesh": 14.4}, "axial_b_MHz": {"HSE06": 0.74, "DD-PBE0": 0.76, "r²SCAN": 0.75, "PBEsol": 0.81, "PBEsol on the mesh": 0.81}, "principal_values_in_HSE06_MHz": [11.9, 10.0, 9.32], "axis_of_b_in_HSE06": "-0.03 -0.15 0.99", "quadrupole_coupling_eQVzz/h_MHz": {"HSE06": -9.87, "DD-PBE0": -9.72, "r²SCAN": -9.31, "PBEsol": -9.1, "PBEsol on the mesh": -9.01}, "η_in_HSE06": 0.67}, {"nucleus": "⁶⁹Ga", "count": 1, "place_Å": "0.95 -0.55 2.86", "from_the_nearest_atom_with_the_most_spin_Å": 3.3, "neighbours": "4 N at 1.91 to 1.97 Å", "spin_on_each_atom": {"HSE06": 0.008, "DD-PBE0": 0.009, "r²SCAN": 0.009, "PBEsol": 0.011, "PBEsol on the mesh": 0.011}, "spin_in_its_sphere_in_HSE06": {"s": 0.002, "p": 0.004, "d": 0.002}, "isotropic_a_MHz": {"HSE06": 9.12, "DD-PBE0": 9.78, "r²SCAN": 11.4, "PBEsol": 12.4, "PBEsol on the mesh": 12.4}, "axial_b_MHz": {"HSE06": 0.76, "DD-PBE0": 0.78, "r²SCAN": 0.8, "PBEsol": 0.88, "PBEsol on the mesh": 0.88}, "principal_values_in_HSE06_MHz": [10.6, 8.57, 8.15], "axis_of_b_in_HSE06": "0.78 -0.45 0.43", "quadrupole_coupling_eQVzz/h_MHz": {"HSE06": -13.0, "DD-PBE0": -12.8, "r²SCAN": -12.4, "PBEsol": -11.7, "PBEsol on the mesh": -11.7}, "η_in_HSE06": 0.19}, {"nucleus": "⁶⁹Ga", "count": 2, "place_Å": "-0.63 2.21 2.89", "from_the_nearest_atom_with_the_most_spin_Å": 3.02, "neighbours": "4 N at 1.91 to 1.96 Å", "spin_on_each_atom": {"HSE06": 0.01, "DD-PBE0": 0.011, "r²SCAN": 0.011, "PBEsol": 0.014, "PBEsol on the mesh": 0.015}, "spin_in_its_sphere_in_HSE06": {"s": 0.002, "p": 0.003, "d": 0.003}, "isotropic_a_MHz": {"HSE06": 6.42, "DD-PBE0": 6.9, "r²SCAN": 7.66, "PBEsol": 8.71, "PBEsol on the mesh": 9.73}, "axial_b_MHz": {"HSE06": 0.61, "DD-PBE0": 0.61, "r²SCAN": 0.59, "PBEsol": 0.65, "PBEsol on the mesh": 0.64}, "principal_values_in_HSE06_MHz": [7.63, 6.34, 5.28], "quadrupole_coupling_eQVzz/h_MHz": {"HSE06": -8.56, "DD-PBE0": -8.4, "r²SCAN": -8.12, "PBEsol": -7.7, "PBEsol on the mesh": -7.74}, "η_in_HSE06": 0.35}, {"nucleus": "⁶⁹Ga", "count": 2, "place_Å": "2.77 0.50 0.36", "from_the_nearest_atom_with_the_most_spin_Å": 3.72, "neighbours": "3 N at 1.91 to 1.92 Å and 1 S at 2.23 Å", "spin_on_each_atom": {"HSE06": 0.007, "DD-PBE0": 0.008, "r²SCAN": 0.008, "PBEsol": 0.011, "PBEsol on the mesh": 0.011}, "spin_in_its_sphere_in_HSE06": {"s": 0.001, "p": 0.002, "d": 0.002}, "isotropic_a_MHz": {"HSE06": 3.46, "DD-PBE0": 3.87, "r²SCAN": 4.58, "PBEsol": 6.03, "PBEsol on the mesh": 6.28}, "axial_b_MHz": {"HSE06": 0.5, "DD-PBE0": 0.52, "r²SCAN": 0.51, "PBEsol": 0.58, "PBEsol on the mesh": 0.57}, "principal_values_in_HSE06_MHz": [4.46, 3.16, 2.75], "axis_of_b_in_HSE06": "0.94 0.27 0.21", "quadrupole_coupling_eQVzz/h_MHz": {"HSE06": 34.4, "DD-PBE0": 34.1, "r²SCAN": 33.2, "PBEsol": 32.9, "PBEsol on the mesh": 32.8}, "η_in_HSE06": 0.05}, {"nucleus": "¹⁴N", "count": 1, "place_Å": "-0.65 0.37 2.39", "from_the_nearest_atom_with_the_most_spin_Å": 2.03, "neighbours": "3 Ga at 1.91 Å and 1 Mn at 2.03 Å", "spin_on_each_atom": {"HSE06": 0.069, "DD-PBE0": 0.076, "r²SCAN": 0.084, "PBEsol": 0.102, "PBEsol on the mesh": 0.1}, "spin_in_its_sphere_in_HSE06": {"s": 0.001, "p": 0.019}, "isotropic_a_MHz": {"HSE06": 0.49, "DD-PBE0": 0.53, "r²SCAN": 1.51, "PBEsol": 0.39, "PBEsol on the mesh": 0.51}, "core's_part_of_a_in_HSE06_MHz": -0.34, "axial_b_MHz": {"HSE06": 0.23, "DD-PBE0": 0.24, "r²SCAN": 0.27, "PBEsol": 0.31, "PBEsol on the mesh": 0.3}, "principal_values_in_HSE06_MHz": [0.94, 0.33, 0.2], "axis_of_b_in_HSE06": "0.03 -0.02 1.00", "quadrupole_coupling_eQVzz/h_MHz": {"HSE06": -1.69, "DD-PBE0": -1.67, "r²SCAN": -1.65, "PBEsol": -1.51, "PBEsol on the mesh": -1.51}, "η_in_HSE06": 0.07}], "agreement_between_methods": {"about": "Each is against HSE06. The overlap is 1 − Σ|s − s′|/Σ(|s| + |s′|) over all atoms, and is 1 where their spins are the same. The counts and the mean are over the shells above that have a principal value of 5 MHz or more in HSE06, and the mean is of the changes' sizes, in the principal value whose axis lies nearest to that of HSE06's largest.", "DD-PBE0": {"overlap_of_the_atoms'_spins": 0.99, "shells_with_the_same_sign_of_a": "6 of 6", "same_strongest_shell": true, "mean_change_in_the_largest_principal_value_percent": 7}, "r²SCAN": {"overlap_of_the_atoms'_spins": 0.98, "shells_with_the_same_sign_of_a": "6 of 6", "same_strongest_shell": true, "mean_change_in_the_largest_principal_value_percent": 24}, "PBEsol": {"overlap_of_the_atoms'_spins": 0.95, "shells_with_the_same_sign_of_a": "6 of 6", "same_strongest_shell": true, "mean_change_in_the_largest_principal_value_percent": 32}}, "host_crystal": {"space_group": "P6_3mc", "primitive_cell_Å": ["3.1839 0.0000 0.0000", "-1.5920 2.7574 0.0000", "0.0000 0.0000 5.1846"], "supercell_matrix": [[3, -1, 1], [-2, -3, 2], [1, -2, -2]], "nearest_image_Å": 12.6}, "run_times": ["a rough start in PBEsol or PBEsol+U, an HSE06 relaxation, and the couplings in HSE06 and then in the three other methods, and in PBEsol on a mesh, in VASP (156 atoms): 5,859 s on 32 vCPUs (AMD EPYC)."]}